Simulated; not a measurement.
{"formula": "MnIr5Al4", "space_group": "P4/mmm", "property": "surface energy and work function", "of": {"face": "(1 0 0)", "terminations": ["5 Ir, with MnAl4 at 1.50 Å beneath it as cut", "MnAl4, with 5 Ir at 1.50 Å beneath it as cut"]}, "method": {"name": "r²SCAN on a slab", "program": "dft", "known_error": "In our r²SCAN tests on four faces of Fe and Ni, work functions were 0.25 to 1.0 eV too low, and Fe's mean surface energy matched measurement; other magnets' are untested."}, "notes": ["The slab was started in the crystal's magnetic order, and no other was tried at the face.", "The surface stress is rough: in our test on one face of a metal, it went from 0.8 to 1.9 N/m with the mesh and the thickness.", "The moments are sizes, for each element's outermost atoms, however deep those lie. Each is within a sphere whose radius is about 0.4 of its atom's shortest bond, so a change in that bond at the face changes the value by that alone.", "The slab's two sides differ, so its energy and stress are their means, and any pair of numbers is in the order of the terminations.", "The slab is bare and stoichiometric. A learned potential (PET-OMat) chose its cut and starting positions, from which r²SCAN relaxed it, with its middle held. A reconstruction may have been missed, and no other thickness was tried.", "The values leave out spin–orbit coupling.", "The remaining notes are on the crystal's structure and ground state.", "r²SCAN can give a metal moments that are too large, or that the real one lacks, and can choose the wrong order."], "values": {"mean_surface_energy_J_per_m2": 3.16, "work_function_eV": [4.74, 3.85], "mean_tensile_surface_stress_averaged_over_directions_N_per_m": 3.3, "outer_atoms_move_out_from_slab_middle_A": [{"Ir": -0.14}, {"Mn": 0.1, "Al": -0.03}], "moment_within_spheres_of_topmost_atoms_μB": [{"Mn": 3.44}, {"Mn": 4.19}], "their_moment_within_spheres_in_the_crystal_μB": [{"Mn": 3.92}, {"Mn": 3.92}]}, "structure": {"cell": {"a": 3.001, "c": 15.058}, "sites": [["Mn", "1a", 0, 0, 0], ["Ir", "1d", 0.5, 0.5, 0.5], ["Ir", "2h", 0.5, 0.5, 0.106], ["Ir", "2h", 0.5, 0.5, 0.3028], ["Al", "2g", 0, 0, 0.1995], ["Al", "2g", 0, 0, 0.4]], "relaxed_in": "r²SCAN", "starting_structure": "a calculated one from the Alexandria database", "slab": {"atoms": 80, "thickness_A": 12.0, "surface_cell": {"a": 3.0, "b": 30.12, "gamma": 90.0}}}, "ground_state": {"method": "r²SCAN", "program": "dft", "energy_above_hull_meV_per_atom": 9, "magnetic_order": "antiferromagnetic"}, "notes_on_the_results": {"notes": ["The cut breaks 35.4 Ir–Al (2.55 to 2.63 Å), 11.1 Ir–Ir (3.00 Å), 8.9 Al–Al (3.00 Å), 8.9 Mn–Ir (2.66 Å) and 2.2 Mn–Mn (3.00 Å) bonds per nm², for the two new faces together.", "Another cut of this face gives 2.97 J/m², as the mean of its two sides."]}, "run_times": {"this_property": ["The learned potential PET-OMat, first guess at the structure, which DFT may not use (20 atoms): 7 s on 4 vCPUs (Intel Xeon).", "The learned potential PET-OMat, screening and relaxations of candidate slabs, 6 runs: from 12 s (at most 96 atoms) to 2.1 min (at most 125 atoms, 5 faces) on 16 vCPUs, summing to 5.4 min.", "r²SCAN relaxation in a fixed cell, 5 runs (spin-polarised, cell with vacuum): from 55 s (40 atoms, 81 k-points, 5 steps) to 9.6 min (80 atoms, 24 k-points, 5 steps) on 16 vCPUs, summing to 24 min.", "r²SCAN single point, 9 runs (spin-polarised): from 30 s (20 atoms, 972 k-points) to 21 min (80 atoms, 36 k-points, cell with vacuum) on 16 vCPUs, summing to 42 min.", "Together these used 19 vCPU-hours.", "These runs were for 5 cuts of its faces together."]}}